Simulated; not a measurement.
{"formula": "ZnIn6Bi", "space_group": "C2/m", "property": "Bader charges", "method": {"name": "r²SCAN, with Bader's analysis of the density", "program": "our DFT code", "known_error": "In our tests on over 100 crystals, our DFT code's and VASP's mean charges of an element differed by 0.01 e in the median, and by about 0.3 e at most, in perchlorates, where our DFT code's match a calculation with all the electrons."}, "notes": ["A Bader charge is not an oxidation state: in a salt it's usually smaller, and in an alloy it also counts how the atoms share the space.", "Our own script averages the atoms' charges, and gives any maximum of the density on a bond between two like atoms of a non-metal or metalloid to those atoms.", "Electrons between the atoms, as in an electride, count as an atom's unless the density has a maximum there.", "The values leave out spin–orbit coupling."], "structure": {"cell": {"a": 7.234, "b": 10.693, "c": 6.105, "beta": 117.68}, "sites": [["Zn", "2a", 0, 0, 0], ["In", "4i", 0.4776, 0, 0.2346], ["In", "8j", 0.2218, 0.2361, 0.2398], ["Bi", "2c", 0, 0, 0.5]], "relaxed_in": "r²SCAN", "starting_structure": "a calculated one from the Alexandria database"}, "values": {"mean_charges_e": {"Zn": -0.05, "In": 0.05, "Bi": -0.24}, "mean_basin_volumes_Å3": {"Zn": 19.6, "In": 26.1, "Bi": 33.1}}, "ground_state": {"method": "r²SCAN", "program": "our DFT code", "energy_above_hull_meV_per_atom": 86, "magnetic_order": "none"}, "run_times": {"this_property": ["Our DFT code, r²SCAN single point with Bader charges (8 atoms, 448 k-points): 15 s on 16 vCPUs (AMD EPYC)."]}}